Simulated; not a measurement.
{"formula": "GdPSe3S", "space_group": "P-1", "property": "orbital make-up of the electronic states", "method": {"name": "r²SCAN+rVV10, with Löwdin's projections of the states", "program": "our DFT code", "known_error": "In our tests on 61 crystals, our DFT code and VASP agreed within 0.05 eV on a centre and 1 point on a share nine times in ten, but another choice of orbitals often changes a share by 10 to 60% of itself, and typically moves a centre by 0.1 eV, or by 0.3 for an early metal's d and 0.7 for a metal's p."}, "notes": ["Our DFT code projects the states on free atoms' orbitals, made orthogonal by Löwdin's method, and our own script averages over energy, so counts and shares are approximate.", "A shell's centre is the mean energy of the middle 80% of its filled states, over all its element's atoms, and its marks are the means around their 10% and 90% points. Its count includes its share of the bonds, so a formally empty shell has one too.", "r²SCAN puts Gd's filled 4f states about 3 eV too high, and its empty ones too low.", "Energies are from the valence-band top, and states are counted down to −12 eV, or −17 for Gd 5d, P 3p, Se 4p and S 3p. A shell may have gaps between its marks, so its centre is a mean and needn't be a level. Weight in a distant band can pull a mark far out, and the centre too.", "The shares of the highest filled and the lowest empty state are means over any states that are degenerate with them. Those within 0.3 eV can differ, since a flatter band nearby can outweigh that state.", "The rest of the states lies in shells that aren't named, such as most elements' outer s, or in no orbital, as between the atoms. Most metals' empty p shells aren't projected on, so their neighbours' counts and shares take in part of that weight.", "The d shell of Gd is wide enough to take in part of the neighbours' states, so its weight in the filled states can be too high.", "These states are calculated without spin–orbit coupling, which would split Gd 4f and Se 4p.", "The remaining notes are on the crystal's structure and ground state.", "The gap in r²SCAN+rVV10 is typically 20 to 30% too narrow, by our tests.", "r²SCAN+rVV10 can choose the wrong magnetic order, or give one to a crystal that really has none."], "caution": "The crystal's structure or ground state is in some doubt; see the notes after the results.", "values": {"filled_shells": {"Gd 5d": {"electrons_per_atom": 1.8, "centre_eV": null, "lower_mark_eV": null, "upper_mark_eV": -0.9}, "Gd 4f": {"electrons_per_atom": 7.1, "centre_eV": -4.81, "lower_mark_eV": -4.9, "upper_mark_eV": -4.7}, "P 3p": {"electrons_per_atom": 2.9, "centre_eV": null, "lower_mark_eV": null, "upper_mark_eV": -4.0}, "Se 4p": {"electrons_per_atom": 4.4, "centre_eV": -2.18, "lower_mark_eV": -5.5, "upper_mark_eV": -0.6}, "S 3p": {"electrons_per_atom": 4.5, "centre_eV": -2.88, "lower_mark_eV": -5.9, "upper_mark_eV": -1.0}}, "shares_within_0.3_eV_of_the_valence_band_top_percent": {"Se 4p": 85, "S 3p": 7, "Gd 5d": 3, "Gd 4f": 1, "P 3p": 1, "the rest": 3}, "shares_within_0.3_eV_of_the_conduction_band_bottom_percent": {"Gd 5d": 33, "Se 4p": 25, "Gd 4f": 8, "S 3p": 6, "P 3p": 2, "the rest": 26}, "shares_of_the_highest_filled_state_percent": {"Se 4p": 87, "S 3p": 5, "Gd 5d": 3, "Gd 4f": 1, "P 3p": 1, "the rest": 3}, "shares_of_the_lowest_empty_state_percent": {"Gd 5d": 33, "Se 4p": 26, "S 3p": 5, "Gd 4f": 4, "P 3p": 1, "the rest": 30}}, "structure": {"cell": {"a": 6.599, "b": 6.74, "c": 7.076, "alpha": 88.02, "beta": 87.64, "gamma": 85.19}, "sites": [["Gd", "2i", 0.2064, 0.2121, 0.0623], ["P", "2i", 0.2973, 0.7571, 0.7931], ["Se", "2i", 0.1042, 0.5097, 0.7484], ["Se", "2i", 0.3741, 0.7651, 0.0973], ["Se", "2i", 0.4343, 0.2563, 0.3922], ["S", "2i", 0.0962, 0.0038, 0.7451]], "relaxed_in": "r²SCAN+rVV10", "starting_structure": "a calculated one from the Open Quantum Materials Database"}, "ground_state": {"method": "r²SCAN+rVV10", "program": "our DFT code", "energy_above_hull_meV_per_atom": 5, "magnetic_order": "antiferromagnetic", "kind_of_order_is_decided_in_this_method": false}, "notes_on_the_results": {"notes": ["Part of Gd 5d lies far down, among the s bands, which pull its lower mark down to −12.1 eV, and can pull its centre too, which comes out at −3.37 eV, so neither is given as a value.", "Part of P 3p lies far down, among the s bands, which pull its lower mark down to −13.0 eV, and can pull its centre too, which comes out at −6.95 eV, so neither is given as a value.", "The remaining notes are on the crystal's structure and ground state.", "The magnetic order is undecided, since the lowest states are too close to rank with confidence.", "The gap depends on the order: in r²SCAN+rVV10 and on the same k-points, another state, with a net moment of 7.0 μB per formula unit, has a gap that is 0.12 eV narrower."]}, "run_times": {"this_property": ["Our DFT code, r²SCAN+rVV10 single point with density of states (24 atoms, 36 k-points, 288-point k-mesh for the density of states, spin-polarised): 14 min on 16 vCPUs (Intel Xeon)."]}}